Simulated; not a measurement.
{"formula": "ScNbNi2Sn2", "space_group": "R3m", "property": "Bader charges", "method": {"name": "r²SCAN, with Bader's analysis of the density", "program": "our DFT code", "known_error": "In our tests on over 100 crystals, our DFT code's and VASP's mean charges of an element differed by 0.01 e in the median, and by about 0.3 e at most, in perchlorates, where our DFT code's match a calculation with all the electrons."}, "notes": ["Sites are numbered by element in the order of the structure's list, and are given only where an element's atoms differ by 0.05 e or more.", "A Bader charge is not an oxidation state: in a salt it's usually smaller, and in an alloy it also counts how the atoms share the space.", "Our own script averages the atoms' charges, and gives any maximum of the density on a bond between two like atoms of a non-metal or metalloid to those atoms.", "The values leave out spin–orbit coupling.", "The remaining notes are on the crystal's structure and ground state.", "In an intermetallic compound, boride, carbide or silicide of a transition metal, the gap in r²SCAN can be too wide as well as too narrow."], "values": {"mean_charges_e": {"Sc": 1.54, "Nb": 1.16, "Ni": -1.06, "Sn": -0.29}, "charges_of_unlike_sites_e": {"Ni1": -1.09, "Ni2": -1.02, "Sn1": -0.36, "Sn2": -0.23}, "mean_basin_volumes_Å3": {"Sc": 11.3, "Nb": 16.0, "Ni": 17.0, "Sn": 24.1}}, "structure": {"cell": {"a": 4.255, "c": 20.932}, "sites": [["Sc", "3a", 0, 0, 0], ["Nb", "3a", 0, 0, 0.4976], ["Ni", "3a", 0, 0, 0.3787], ["Ni", "3a", 0, 0, 0.8703], ["Sn", "3a", 0, 0, 0.2492], ["Sn", "3a", 0, 0, 0.7491]], "relaxed_in": "r²SCAN", "starting_structure": "a calculated one from the Materials Project"}, "ground_state": {"method": "r²SCAN", "program": "our DFT code", "energy_above_hull_meV_per_atom": 0, "magnetic_order": "none"}, "run_times": {"this_property": ["Our DFT code, r²SCAN single point with Bader charges (6 atoms, 392 k-points): 23 s on 4 vCPUs (AMD EPYC)."]}}